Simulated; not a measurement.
{"formula": "La2RuGe", "space_group": "P2_1/m", "property": "band gap", "method": {"name": "HSE06, without phonons or spin–orbit coupling", "program": "dft", "known_error": "In our tests HSE06 closed several narrow gaps, of up to 0.3 eV, and an optical one of 0.75 eV. A zero can also be false where the real crystal has a lower symmetry."}, "structure": {"cell": {"a": 6.245, "b": 3.885, "c": 8.983, "beta": 110.06}, "sites": [["La", "2e", 0.1937, 0.25, 0.411], ["La", "2e", 0.72, 0.25, 0.9488], ["Ru", "2e", 0.1134, 0.25, 0.7844], ["Ge", "2e", 0.6604, 0.25, 0.2851]], "relaxed_in": "r²SCAN", "starting_structure": "a calculated one from the Alexandria database"}, "values": {"band_gap_eV": 0.0}, "ground_state": {"method": "r²SCAN", "program": "dft", "energy_above_hull_meV_per_atom": 97, "band_gap_eV": 0.0, "magnetic_order": "none"}, "run_times": {"this_property": ["HSE06 single point with band energies (8 atoms, 80 k-points, bands at 11 k-points): 32 s on 16 vCPUs (AMD EPYC)."]}}